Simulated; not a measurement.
{"series": "Ions by the loss of NH3 from B(NH3)X3, in the gas", "what_changes": "the ligand X", "about": "These values are gathered from the members' own records, and the series may have further members that aren't given here. A pair of members is compared in the methods that have both. The methods disagree on it if two put it in opposite orders, each by more than any stated margin, and it's otherwise too close to tell if one is within that margin. Signs are counted likewise. A percentage is null where the mean size is within the margin. Agreement between methods doesn't show that they're right.", "quantities": [{"quantity": "the threshold at 0 K of dissociative ionisation, in eV", "methods_and_checks": ["A threshold is the least energy that an electron has to bring for the parts at rest, with no barrier or resonance calculated, and a negative one means that the step gives out energy. Single points in PySCF, in a triple-zeta basis with diffuse functions (quadruple zeta for CCSD(T)), on ωB97X-D3(BJ) structures, with a shared spin–orbit shift and, unless the value is vertical, zero-point energy. A member may never have been made. Each ion has the lowest form that any start reached. Other isomers weren't searched for, and may lie lower. The check that follows covers only the members that are marked as within it. On 16 measured thresholds of dissociative ionisation (of halomethanes, three hydrides and three carbonyls), ωB97M-V is off by a mean of 0.25 eV (2.1%), which passes the limit of 3% that was set beforehand, as do its trends."], "members": [{"member": "e⁻ + BH3(NH3) → BH3⁺ + NH3 + 2 e⁻ (X = H)", "ωB97M-V": 13.01, "PBE0-D3(BJ)": 13.03, "r²SCAN-D4": 12.94, "B2GP-PLYP-D3(BJ)": 12.94, "CCSD(T)": 13.11}, {"member": "e⁻ + BMe3(NH3) → BMe3⁺ + NH3 + 2 e⁻ (X = Me)", "ωB97M-V": 10.3, "PBE0-D3(BJ)": 10.18, "r²SCAN-D4": 9.99, "B2GP-PLYP-D3(BJ)": 10.3, "CCSD(T)": 10.52}, {"member": "e⁻ + BF3(NH3) → BF3⁺ + NH3 + 2 e⁻ (X = F)", "note": "ωB97M-V is 0.40 eV from CCSD(T) for this value, so the main value is unsure.", "ωB97M-V": 16.05, "PBE0-D3(BJ)": 15.94, "r²SCAN-D4": 15.67, "B2GP-PLYP-D3(BJ)": 16.27, "CCSD(T)": 16.45}, {"member": "e⁻ + BCl3(NH3) → BCl3⁺ + NH3 + 2 e⁻ (X = Cl)", "ωB97M-V": 12.4, "PBE0-D3(BJ)": 12.27, "r²SCAN-D4": 12.09, "B2GP-PLYP-D3(BJ)": 12.37, "CCSD(T)": 12.54}], "agreement": {"margin": 0.05, "all methods": {"on_each_member's_sign": {"agree": 4, "disagree": 0}, "on_each_pair's_order": {"agree": 6, "disagree": 0}}, "PBE0-D3(BJ) against ωB97M-V": {"on_each_member's_sign": {"agree": 4, "disagree": 0}, "on_each_pair's_order": {"agree": 6, "disagree": 0}, "mean_difference": -0.085, "mean_absolute_difference_as_percent_of_the_mean_size": 0.7, "mean_absolute_difference_in_changes_between_members_as_percent_of_their_mean_size": 2.6}, "r²SCAN-D4 against ωB97M-V": {"on_each_member's_sign": {"agree": 4, "disagree": 0}, "on_each_pair's_order": {"agree": 6, "disagree": 0}, "mean_difference": -0.268, "mean_absolute_difference_as_percent_of_the_mean_size": 2.1, "mean_absolute_difference_in_changes_between_members_as_percent_of_their_mean_size": 5.2}, "B2GP-PLYP-D3(BJ) against ωB97M-V": {"on_each_member's_sign": {"agree": 4, "disagree": 0}, "on_each_pair's_order": {"agree": 6, "disagree": 0}, "mean_difference": 0.03, "mean_absolute_difference_as_percent_of_the_mean_size": 0.6, "mean_absolute_difference_in_changes_between_members_as_percent_of_their_mean_size": 5.0}, "CCSD(T) against ωB97M-V": {"on_each_member's_sign": {"agree": 4, "disagree": 0}, "on_each_pair's_order": {"agree": 6, "disagree": 0}, "mean_difference": 0.215, "mean_absolute_difference_as_percent_of_the_mean_size": 1.7, "mean_absolute_difference_in_changes_between_members_as_percent_of_their_mean_size": 5.5}}}, {"quantity": "the threshold at 0 K of dissociative attachment, with the electron on what remains, in eV", "methods_and_checks": ["A threshold is the least energy that an electron has to bring for the parts at rest, with no barrier or resonance calculated, and a negative one means that the step gives out energy. Single points in PySCF, in a triple-zeta basis with diffuse functions (quadruple zeta for CCSD(T)), on ωB97X-D3(BJ) structures, with a shared spin–orbit shift and, unless the value is vertical, zero-point energy. A member may never have been made. Each ion has the lowest form that any start reached. Other isomers weren't searched for, and may lie lower. Thresholds of attachment aren't checked against measurements."], "members": [{"member": "e⁻ + BF3(NH3) → BF3⁻ + NH3 (X = F)", "ωB97M-V": 1.41, "PBE0-D3(BJ)": 1.32, "r²SCAN-D4": 1.25, "B2GP-PLYP-D3(BJ)": 1.41, "CCSD(T)": 1.46}, {"member": "e⁻ + BCl3(NH3) → BCl3⁻ + NH3 (X = Cl)", "ωB97M-V": 0.58, "PBE0-D3(BJ)": 0.45, "r²SCAN-D4": 0.3, "B2GP-PLYP-D3(BJ)": 0.5, "CCSD(T)": 0.49}], "agreement": {"margin": 0.05, "all methods": {"on_each_member's_sign": {"agree": 2, "disagree": 0}, "on_each_pair's_order": {"agree": 1, "disagree": 0}}, "PBE0-D3(BJ) against ωB97M-V": {"on_each_member's_sign": {"agree": 2, "disagree": 0}, "on_each_pair's_order": {"agree": 1, "disagree": 0}, "mean_difference": -0.11, "mean_absolute_difference_as_percent_of_the_mean_size": 11.1, "mean_absolute_difference_in_changes_between_members_as_percent_of_their_mean_size": 4.8}, "r²SCAN-D4 against ωB97M-V": {"on_each_member's_sign": {"agree": 2, "disagree": 0}, "on_each_pair's_order": {"agree": 1, "disagree": 0}, "mean_difference": -0.22, "mean_absolute_difference_as_percent_of_the_mean_size": 22.1, "mean_absolute_difference_in_changes_between_members_as_percent_of_their_mean_size": 14.5}, "B2GP-PLYP-D3(BJ) against ωB97M-V": {"on_each_member's_sign": {"agree": 2, "disagree": 0}, "on_each_pair's_order": {"agree": 1, "disagree": 0}, "mean_difference": -0.04, "mean_absolute_difference_as_percent_of_the_mean_size": 4.0, "mean_absolute_difference_in_changes_between_members_as_percent_of_their_mean_size": 9.6}, "CCSD(T) against ωB97M-V": {"on_each_member's_sign": {"agree": 2, "disagree": 0}, "on_each_pair's_order": {"agree": 1, "disagree": 0}, "mean_difference": -0.02, "mean_absolute_difference_as_percent_of_the_mean_size": 7.0, "mean_absolute_difference_in_changes_between_members_as_percent_of_their_mean_size": 16.9}}}]}